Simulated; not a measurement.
{"formula": "BaPTe3", "space_group": "P2_1/c", "property": "vacancy", "of": {"defect": "Ba vacancy", "charge": 0}, "method": {"name": "r²SCAN+rVV10 supercell, relaxed in a fixed cell", "program": "dft", "known_error": "In 25 pure metals the vacancy's energy was 0.3 eV from the measured one on average and up to 1.1 eV off, and five vacancies other than O's in compounds with a gap were 0.2 to 1.1 eV too low; no alloy or metallic compound was checked, and of magnetic compounds only two oxides, whose O vacancies were 0.3 and 0.9 eV too high."}, "notes": ["It is in a supercell of 60 atoms that repeats every 11.4 Å.", "In the compound the chemical potential of Ba is at most its element's, and wherever it is lower, the vacancy costs less by as much.", "Only the neutral defect was calculated, though in a crystal with a gap a charged one may cost less.", "The values leave out spin–orbit coupling.", "The remaining notes are on the crystal's structure and ground state.", "The gap in r²SCAN+rVV10 is typically 20 to 30% too narrow, by our tests."], "structure": {"cell": {"a": 7.745, "b": 8.346, "c": 13.169, "beta": 124.66}, "sites": [["Ba", "4e", 0.2212, 0.0903, 0.2531], ["P", "4e", 0.1023, 0.6046, 0.0579], ["Te", "4e", 0.1449, 0.1991, 0.9597], ["Te", "4e", 0.2718, 0.7159, 0.9617], ["Te", "4e", 0.3493, 0.5023, 0.2667]], "relaxed_in": "r²SCAN+rVV10", "starting_structure": "a calculated one from the Alexandria database"}, "values": {"formation_energy_with_its_atom_put_in_its_element_eV": 6.63, "the_same_with_no_atom_moved_eV": 6.74, "element_as": "bcc Ba (space group Im-3m)", "change_of_net_moment_muB": null}, "ground_state": {"method": "r²SCAN+rVV10", "program": "dft", "energy_above_hull_meV_per_atom": 16, "magnetic_order": "none"}, "notes_on_the_results": {"notes": ["Relaxing moves the nearest atoms: 8 Te by between 0.27 Å inwards and 0.04 Å outwards; 1 P by 0.07 Å inwards.", "It has a moment of 1.35 μB. This cell's electrons don't divide between the spins in whole numbers, as a lone defect's would, so its moment is unsure. The crystal's gap in r²SCAN+rVV10 is 1.35 eV, and the vacancy leaves 2.0 empty states about 0.1 eV above the valence band.", "A learned potential (PET-OMat) gave DFT its first guess, and found no other low minimum by pushing the atoms around this vacancy."]}, "run_times": {"this_property": ["The learned potential PET-OMat, relaxations of a supercell with a vacancy (59 atoms, 1 defect position): 53 s on 16 vCPUs (AMD EPYC).", "r²SCAN+rVV10 relaxation in a fixed cell, 3 runs (4 k-points): from 24 s (60 atoms, 5 steps) to 2.7 min (59 atoms, spin-polarised, 5 steps) on 16 vCPUs, summing to 3.8 min.", "r²SCAN+rVV10 single point, 7 runs: from 10 s (20 atoms, 24 k-points) to 2.5 min (59 atoms, 8 k-points, spin-polarised) on 16 vCPUs, summing to 6.4 min.", "r²SCAN+rVV10 single point (20 atoms, 12 k-points): 32 s on 4 vCPUs (Intel Xeon).", "Together these used 3.0 vCPU-hours.", "Its runs, timed or not, include those on the perfect crystal, but not any shared ones behind its element's energy."]}}